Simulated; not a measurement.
{"case": "F as an interstitial at the interface of Sc₃Si₅(11-20) on Si(001)", "method": "The results below are calculated by density functional theory, and not measured. Each follows the name of its functional. The learned potential PET-MAD relaxed 321 starting structures. From its lowest, the roomiest holes and displacements of the best, r²SCAN in our DFT code (PAW, 500 eV, Gaussian smearing of 0.1 eV) relaxed 33 to 0.02 eV/Å on a shifted 3×2 k-mesh, and gave the listed sites' values on 6×4. The slab has a dipole correction. Its two ends are held, at the distance that PET-MAD's relaxation or else the clean cell gave, unless r²SCAN's stress across it was over 0.3 GPa and so reset that. HSE06, also in our DFT code, ran on the whole cell at r²SCAN's structures. Its value is its difference from r²SCAN on 3×2, added to r²SCAN's. Taking that on 2×1 instead moves the energies and shifts that are given by up to 0.09 eV. For 3 of HSE06's sites our DFT code warned that a state with a gap or unpaired electrons might lie lower, which wasn't pursued. Band edges are the bulk crystal's in the same functional, placed in the cell by the potential at its atoms. For the lower density, only each region's lowest site, and any undistorted rival of a distorted one, were relaxed again by r²SCAN in a wider cell, with spin where they had it and values on 3×3. The meshes leave a change of under about 0.03 eV between the densities unresolved. A site has spin only where a moment is given. Nothing has spin–orbit coupling.", "check_against_measurements": "This method failed its check against measurements: r²SCAN missed 14 segregation and partition energies at silicides and germanides by 0.46 eV (root mean square), against 0.28 eV for guessing zero, though nearly all of those rest on one study each and about half weren't at equilibrium. Its shifts at the lowest site missed 22 measured changes in the effective barrier, mostly at unknown densities of dopant, by 0.26 eV, against 0.29 eV for guessing no change, and had the right sign for only 11 of the 15 that were 0.1 eV or more. No measurement tested the segregation energy from the semiconductor's interior, which site is lowest, the barriers themselves, or any value in HSE06 or at the lower density.", "numerical_checks": "In 24 cases at contacts, r²SCAN single points in VASP came within 0.08 eV of our DFT code's for one segregation energy each and any shift, and a finer k-mesh moved those by up to 0.04 eV. A longer search found no lower site for that energy but for a form of Se in Si that only a dense sheet can take. A slab thinner by a fifth moved four dopants' energies at one contact by up to 0.07 eV from the semiconductor's interior and 0.13 eV from the metal's.", "limits": "This is one ordered interface at 0 K, with one dopant atom in each cell. It has no steps, dislocations, vacancies, clusters or second phases, which can dominate a real sample, and nothing tests whether so much of the dopant would dissolve.", "interface": "Calculated figures here are r²SCAN's, unless another method is named. Sc₃Si₅ (AlB₂ type with ordered vacancies, space group P-62m, with a = 6.30 and c = 3.89 Å before straining) is laid with its (11-20) face on Si(001), and its [0 0 0 1] direction along the semiconductor's [1 −1 0]. The semiconductor has r²SCAN's own lattice, and the contact is strained to fit it, by −0.9% along that direction and +5.8% across it. That leaves it under a mean tension of 2.7 GPa, which a relaxed film lacks. That stress lowers a dopant's energy inside the contact by about 0.08 eV for each 5 Å³ that it adds, and does the opposite for one that shrinks the crystal. This orientation was picked because it fits a small cell, and needn't be the one in which a real film grows. The Si ends in a plane of 6 Si, with 1 bond between those atoms. The next plane has 4 Si, and the one over it 6 Sc. The bonds from the semiconductor to the contact, up to 1.2 times the sum of the covalent radii, are 12 Si–Sc of 2.97 to 3.13 Å and 8 Si–Si of 2.37 to 2.38 Å. The slab has 29 Å of the semiconductor under 17 Å of the contact. The contact's far face is held on the strained crystal's sites, and is bare. Hydrogen closes every bond of the semiconductor's far face. The learned potential PET-MAD searched over where each crystal ends and how the two lie, with single atoms of Sc and Si added or removed, and r²SCAN relaxed 10 of its lowest structures. The lowest of those was taken. Short anneals with that potential then found no lower arrangement of the same atoms. The search may have missed a lower structure, and kept only abrupt ones, so any mixing or further reaction of the two crystals is left out. The structure wasn't compared with a measured one.", "definitions": "The segregation energy is that of the cell with F on the lowest site found at the interface, less that with it on the lowest found in one side's interior, both as an interstitial. It is negative where the dopant prefers the interface, which reaches from about 2.7 Å under the boundary to 4.2 Å over it. The boundary is the height at which Si, below, meets Sc₃Si₅. The energies in sites count from that lowest site at the interface. Every cell is neutral and has one dopant, so in an interior too the dopants form a sheet. Its carriers can pass to the other side, 1 to 2 nm away, so that reference isn't a bulk crystal's at a set Fermi level. The shift is the doped cell's barrier for electrons less the clean cell's, from the electrostatic potential at the deep atoms of each side, so that it includes any band bending in the first 1 to 2 nm. The barrier for holes changes by as much the other way. A barrier lies between the Fermi level and a band edge of bulk Si, and is negative where the Fermi level is in that band. F was also tried in place of Sc or Si, with DFT only where the potential put that near the lowest. Sites that replace different atoms are compared at the chemical potentials that the crystals Si and Sc₃Si₅ set.", "warnings": ["Some of these results are doubtful; see the notes after them."], "dopant_density_in_1e14_per_cm2": 1.12, "segregation_energy_eV": {"from the interior of Si": {"r2SCAN": -2.3, "HSE06": -2.34}, "from the interior of Sc₃Si₅": {"r2SCAN": -0.61, "HSE06": -0.77}}, "electron_barrier_shift_eV": {"r2SCAN": 0.1, "HSE06": 0.16}, "lowest_site_at_the_interface": {"relaxed_in": "r2SCAN", "place": "the interface", "sort": "as an interstitial", "height_over_the_boundary_A": 0.4, "neighbours": "2 Sc at 2.10 Å", "largest_move_of_another_atom_A": 0.8}, "partition_energy_eV": {"inside Sc₃Si₅ less inside Si": {"r2SCAN": -1.69, "HSE06": -1.57}}, "barriers_eV": {"r2SCAN": {"clean": {"for electrons": 0.06, "for holes": 0.71}, "doped": {"for electrons": 0.16, "for holes": 0.61}}, "HSE06": {"clean": {"for electrons": 0.14, "for holes": 1.01}, "doped": {"for electrons": 0.3, "for holes": 0.85}}}, "at_a_lower_density_in_r2SCAN": {"dopant_density_in_1e14_per_cm2": 0.56, "segregation_energy_eV": {"from the interior of Si": -2.31, "from the interior of Sc₃Si₅": null}, "electron_barrier_shift_eV": 0.06, "neighbours_at_the_interface": "2 Sc at 2.11 Å"}, "over_all_sorts_of_site_in_r2SCAN": {"lowest_sort": {"at the interface": "in place of Si", "inside Si": "as an interstitial", "inside Sc₃Si₅": "in place of Si"}, "segregation_energy_eV": {"from the interior of Si": -2.43, "from the interior of Sc₃Si₅": -0.35}, "electron_barrier_shift_eV": 0.05}, "sites": [{"relaxed_in": "r2SCAN", "place": "the interior of Si", "sort": "as an interstitial", "height_over_the_boundary_A": -16.6, "neighbours": "2 Si at 1.75 to 1.77 Å", "counts_as_the_interface": false, "energy_eV": {"r2SCAN": 2.39}, "raises_the_upper_ends_levels_against_the_lowers_by_eV": {"r2SCAN": 0.16}}, {"relaxed_in": "r2SCAN", "place": "the interior of Si", "sort": "as an interstitial", "height_over_the_boundary_A": -15.0, "neighbours": "2 Si at 1.75 to 1.76 Å", "counts_as_the_interface": false, "energy_eV": {"r2SCAN": 2.3, "HSE06": 2.34}, "raises_the_upper_ends_levels_against_the_lowers_by_eV": {"r2SCAN": 0.14}}, {"relaxed_in": "r2SCAN", "place": "the interface", "sort": "as an interstitial", "height_over_the_boundary_A": 0.4, "neighbours": "2 Sc at 2.09 Å", "largest_move_of_another_atom_A": 1.2, "counts_as_the_interface": true, "energy_eV": {"r2SCAN": 0.03}, "electron_barrier_shift_eV": {"r2SCAN": 0.09}}, {"relaxed_in": "r2SCAN", "place": "the interface", "sort": "as an interstitial", "height_over_the_boundary_A": 0.4, "neighbours": "2 Sc at 2.10 Å", "largest_move_of_another_atom_A": 0.8, "counts_as_the_interface": true, "energy_eV": {"r2SCAN": 0.0, "HSE06": 0.0}, "electron_barrier_shift_eV": {"r2SCAN": 0.1, "HSE06": 0.16}}, {"relaxed_in": "r2SCAN", "place": "the interface", "sort": "as an interstitial", "height_over_the_boundary_A": 0.4, "neighbours": "1 Si at 1.72 Å and 2 Sc at 2.39 to 2.41 Å", "largest_move_of_another_atom_A": 0.8, "counts_as_the_interface": true, "energy_eV": {"r2SCAN": 0.01, "HSE06": -0.04}, "electron_barrier_shift_eV": {"r2SCAN": 0.02, "HSE06": 0.04}}, {"relaxed_in": "r2SCAN", "place": "the interface", "sort": "as an interstitial", "height_over_the_boundary_A": 0.5, "neighbours": "2 Sc at 2.06 Å", "largest_move_of_another_atom_A": 1.4, "counts_as_the_interface": true, "energy_eV": {"r2SCAN": 0.02}, "electron_barrier_shift_eV": {"r2SCAN": 0.09}}, {"relaxed_in": "r2SCAN", "place": "the interface", "sort": "in place of Si", "height_over_the_boundary_A": 1.0, "neighbours": "2 Sc at 2.09 Å", "replaces_atom": 154, "moved_off_that_site_A": 1.6, "counts_as_the_interface": true, "energy_eV": {"r2SCAN": -0.12, "HSE06": -0.15}, "electron_barrier_shift_eV": {"r2SCAN": 0.05, "HSE06": 0.06}}, {"relaxed_in": "r2SCAN", "place": "the interface", "sort": "in place of Si", "height_over_the_boundary_A": 1.2, "neighbours": "2 Sc at 2.11 to 2.13 Å", "replaces_atom": 154, "moved_off_that_site_A": 1.4, "counts_as_the_interface": true, "energy_eV": {"r2SCAN": -0.03}, "electron_barrier_shift_eV": {"r2SCAN": 0.04}}, {"relaxed_in": "r2SCAN", "place": "the interior of Sc₃Si₅", "sort": "as an interstitial", "height_over_the_boundary_A": 6.8, "neighbours": "3 Sc at 2.13 to 2.18 Å", "counts_as_the_interface": false, "energy_eV": {"r2SCAN": 0.64}}, {"relaxed_in": "r2SCAN", "place": "the interior of Sc₃Si₅", "sort": "in place of Si", "height_over_the_boundary_A": 8.5, "neighbours": "3 Sc at 2.14 to 2.28 Å", "replaces_atom": 214, "moved_off_that_site_A": 1.5, "counts_as_the_interface": false, "energy_eV": {"r2SCAN": 0.23}}, {"relaxed_in": "r2SCAN", "place": "the interior of Sc₃Si₅", "sort": "as an interstitial", "height_over_the_boundary_A": 10.0, "neighbours": "3 Sc at 2.15 to 2.20 Å", "counts_as_the_interface": false, "energy_eV": {"r2SCAN": 0.61, "HSE06": 0.77}}], "change_in_an_electrons_potential_energy": {"about": "In r²SCAN, with the dopant on that lowest site: the median over the other atoms in slices of 4 Å, against the deep atoms of Si.", "height_over_the_boundary_A": [-29, -27, -22, -18, -14, -10, -6, -2, 2, 6, 10, 14, 17], "eV": [0.0, 0.0, 0.0, 0.0, 0.0, 0.0, 0.0, 0.02, 0.0, -0.07, -0.08, -0.1, -0.1]}, "why_null": ["For the lower density's energy from Sc₃Si₅: the wider cell rearranged away from the dopant."], "structures": {"about": "Cartesian positions in Å, both relaxed in r²SCAN. The doped one has the lowest site at the interface, and began from PET-MAD's relaxed structure. Atoms count from 1.", "cell": [[7.6993, 0.0, 0.0], [0.0, 11.5489, 0.0], [0.0, 0.0, 61.4403]], "boundary_z": 37.01, "held_atoms": [1, 2, 9, 10, 17, 18, 25, 26, 33, 34, 41, 42, 49, 50, 51, 52, 53, 54, 55, 56, 57, 58, 59, 60, 203, 204, 205, 206, 207, 208, 231, 232, 233, 234, 235, 236], "clean": ["Si 1.612 9.623 7.817", "Si 1.960 11.547 9.103", "Si 3.880 7.698 10.462", "Si 3.843 9.622 11.823", "Si 5.769 5.773 13.184", "Si 5.771 7.698 14.546", "Si 7.696 3.849 15.907", "Si 7.696 5.773 17.268", "Si 1.611 1.923 7.817", "Si 1.960 3.848 9.103", "Si 3.880 11.547 10.463", "Si 3.843 1.923 11.823", "Si 5.768 9.623 13.184", "Si 5.771 11.548 14.545", "Si 7.696 7.698 15.907", "Si 7.696 9.623 17.268", "Si 1.612 5.772 7.815", "Si 1.960 7.697 9.101", "Si 3.880 3.848 10.462", "Si 3.844 5.773 11.822", "Si 5.768 1.924 13.184", "Si 5.771 3.849 14.545", "Si 7.696 11.548 15.907", "Si 7.696 1.924 17.268", "Si 5.461 9.623 7.817", "Si 5.809 11.547 9.104", "Si 0.031 7.698 10.462", "Si 7.694 9.623 11.823", "Si 1.919 5.773 13.184", "Si 1.922 7.698 14.546", "Si 3.846 3.849 15.907", "Si 3.847 5.773 17.270", "Si 5.461 1.923 7.818", "Si 5.810 3.848 9.103", "Si 0.031 11.548 10.463", "Si 7.693 1.924 11.823", "Si 1.919 9.623 13.184", "Si 1.922 11.548 14.546", "Si 3.846 7.698 15.908", "Si 3.847 9.623 17.269", "Si 5.461 5.773 7.819", "Si 5.810 7.699 9.102", "Si 0.031 3.848 10.463", "Si 7.693 5.774 11.823", "Si 1.919 1.924 13.184", "Si 1.922 3.849 14.545", "Si 3.846 11.548 15.908", "Si 3.847 1.924 17.270", "H 0.139 9.620 7.616", "H 2.179 9.625 6.444", "H 0.138 1.923 7.613", "H 2.178 1.923 6.444", "H 0.140 5.771 7.607", "H 2.183 5.771 6.444", "H 6.030 9.625 6.444", "H 3.989 9.624 7.611", "H 3.988 1.925 7.616", "H 6.027 1.922 6.444", "H 6.025 5.771 6.445", "H 3.988 5.775 7.619", "Si 1.921 1.924 18.631", "Si 1.921 3.849 19.993", "Si 3.847 11.548 21.353", "Si 3.847 1.924 22.714", "Si 5.771 9.623 24.077", "Si 5.768 11.547 25.440", "Si 7.697 7.697 26.792", "Si 7.697 9.624 28.146", "Si 1.915 5.775 29.522", "Si 1.898 7.696 30.891", "Si 3.847 3.857 32.232", "Si 1.921 5.773 18.631", "Si 1.922 7.698 19.992", "Si 3.847 3.849 21.352", "Si 3.847 5.773 22.714", "Si 5.769 1.923 24.079", "Si 5.769 3.849 25.440", "Si 7.697 0.002 26.793", "Si 7.697 1.924 28.158", "Si 1.897 9.624 29.532", "Si 1.901 0.002 30.892", "Si 3.847 7.711 32.206", "Si 1.921 9.623 18.631", "Si 1.921 11.548 19.992", "Si 3.847 7.698 21.353", "Si 3.847 9.624 22.714", "Si 5.769 5.774 24.079", "Si 5.767 7.700 25.440", "Si 7.697 3.848 26.797", "Si 7.697 5.775 28.154", "Si 1.920 1.922 29.522", "Si 1.921 3.849 30.879", "Si 3.847 11.531 32.213", "Si 5.772 1.924 18.631", "Si 5.773 3.849 19.993", "Si 7.697 11.548 21.355", "Si 7.697 1.923 22.720", "Si 1.924 9.623 24.077", "Si 1.926 11.547 25.440", "Si 3.847 7.705 26.812", "Si 3.847 9.624 28.191", "Si 5.779 5.775 29.522", "Si 5.795 7.696 30.891", "Si 7.696 3.840 32.241", "Si 5.772 5.773 18.631", "Si 5.772 7.698 19.992", "Si 7.697 3.849 21.358", "Si 7.697 5.775 22.720", "Si 1.926 1.923 24.079", "Si 1.925 3.849 25.440", "Si 3.847 11.541 26.810", "Si 3.847 1.920 28.165", "Si 5.797 9.624 29.532", "Si 5.793 0.002 30.892", "Si 7.696 7.661 32.301", "Si 5.772 9.623 18.631", "Si 5.772 11.548 19.992", "Si 7.697 7.698 21.355", "Si 7.697 9.623 22.717", "Si 1.925 5.774 24.079", "Si 1.927 7.700 25.440", "Si 3.847 3.849 26.807", "Si 3.847 5.777 28.168", "Si 5.774 1.922 29.522", "Si 5.773 3.849 30.879", "Si 7.696 0.042 32.299", "Si 3.846 5.809 33.565", "Si 5.703 2.028 34.978", "Si 5.066 3.852 36.390", "Si 7.696 0.201 37.576", "Si 3.847 9.616 33.587", "Si 5.723 5.667 34.976", "Si 5.811 7.656 36.257", "Si 3.846 1.902 33.548", "Si 5.766 9.623 34.952", "Si 5.719 0.039 36.260", "Si 7.696 7.516 37.722", "Si 7.696 5.704 33.667", "Si 1.990 2.028 34.978", "Si 2.627 3.852 36.390", "Si 3.846 0.170 37.734", "Si 7.696 9.631 33.609", "Si 1.970 5.667 34.976", "Si 1.881 7.657 36.257", "Si 7.696 1.983 33.689", "Si 1.927 9.623 34.952", "Si 1.974 0.039 36.260", "Si 3.846 7.515 37.580", "Sc 5.730 5.645 38.665", "Sc 5.792 2.062 38.659", "Sc 5.774 9.625 38.505", "Si 7.696 8.463 40.031", "Si 7.696 11.102 39.849", "Si 7.696 3.878 39.493", "Si 7.696 1.880 40.725", "Si 7.696 5.928 40.666", "Sc 5.781 0.092 41.779", "Sc 5.760 7.609 41.782", "Sc 5.772 3.851 41.670", "Si 7.696 2.369 43.061", "Si 7.696 5.395 43.002", "Si 7.696 9.623 42.428", "Si 7.696 7.673 43.831", "Si 7.696 0.046 43.830", "Sc 1.963 5.645 38.665", "Sc 1.901 2.062 38.659", "Sc 1.918 9.625 38.506", "Si 3.846 8.142 39.850", "Si 3.846 10.765 40.042", "Si 3.846 3.824 39.543", "Si 3.846 1.756 40.666", "Si 3.846 5.828 40.740", "Sc 1.912 0.092 41.779", "Sc 1.932 7.609 41.782", "Sc 1.921 3.851 41.670", "Si 3.846 2.286 42.998", "Si 3.846 5.348 43.068", "Si 3.846 9.626 42.438", "Si 3.846 7.661 43.840", "Si 3.846 0.022 43.839", "Sc 5.782 5.914 44.964", "Sc 5.764 1.788 44.961", "Sc 5.775 9.625 44.739", "Si 7.696 8.082 46.165", "Si 7.696 11.174 46.166", "Si 7.696 3.846 45.509", "Si 7.696 1.919 46.977", "Si 7.696 5.784 46.978", "Sc 5.770 0.152 48.126", "Sc 5.772 7.549 48.126", "Sc 5.769 3.851 47.872", "Si 7.696 2.297 49.312", "Si 7.696 5.402 49.315", "Si 7.696 9.626 48.685", "Si 7.696 7.701 50.164", "Si 7.696 -0.001 50.164", "Sc 5.771 5.949 51.251", "Sc 5.772 1.751 51.251", "Sc 5.772 9.624 51.050", "Si 7.696 8.220 52.550", "Si 7.696 11.029 52.549", "Si 7.696 3.850 51.865", "Si 7.696 1.890 53.252", "Si 7.696 5.809 53.252", "Sc 5.771 0.134 54.376", "Sc 5.771 7.565 54.376", "Sc 5.771 3.849 54.126", "Si 7.696 9.624 54.940", "Sc 1.911 5.914 44.963", "Sc 1.928 1.788 44.961", "Sc 1.917 9.625 44.739", "Si 3.846 8.094 46.174", "Si 3.846 11.153 46.172", "Si 3.846 3.856 45.514", "Si 3.846 1.911 46.975", "Si 3.846 5.789 46.975", "Sc 1.922 0.152 48.126", "Sc 1.920 7.549 48.126", "Sc 1.924 3.851 47.872", "Si 3.846 2.293 49.312", "Si 3.847 5.407 49.311", "Si 3.846 9.624 48.685", "Si 3.846 7.702 50.164", "Si 3.846 -0.002 50.165", "Sc 1.922 5.949 51.251", "Sc 1.921 1.751 51.251", "Sc 1.921 9.624 51.050", "Si 3.847 8.220 52.549", "Si 3.847 11.027 52.550", "Si 3.847 3.849 51.864", "Si 3.846 1.890 53.252", "Si 3.846 5.809 53.252", "Sc 1.922 0.134 54.376", "Sc 1.922 7.565 54.376", "Sc 1.922 3.849 54.126", "Si 3.846 9.624 54.940"], "doped": ["Si 1.612 9.623 7.706", "Si 1.960 11.547 8.991", "Si 3.880 7.694 10.352", "Si 3.843 9.618 11.714", "Si 5.768 5.766 13.076", "Si 5.771 7.690 14.439", "Si 7.696 3.837 15.801", "Si 7.695 5.761 17.164", "Si 1.611 1.923 7.705", "Si 1.960 3.848 8.991", "Si 3.880 11.544 10.353", "Si 3.843 1.919 11.714", "Si 5.768 9.615 13.076", "Si 5.771 11.539 14.439", "Si 7.696 7.687 15.801", "Si 7.695 9.611 17.164", "Si 1.612 5.772 7.704", "Si 1.960 7.697 8.990", "Si 3.881 3.844 10.352", "Si 3.844 5.768 11.713", "Si 5.768 1.916 13.076", "Si 5.771 3.840 14.439", "Si 7.696 11.537 15.801", "Si 7.695 1.912 17.164", "Si 5.461 9.623 7.705", "Si 5.809 11.547 8.992", "Si 0.031 7.694 10.352", "Si 7.694 9.618 11.714", "Si 1.919 5.766 13.076", "Si 1.921 7.689 14.439", "Si 3.846 3.837 15.802", "Si 3.846 5.761 17.165", "Si 5.461 1.923 7.706", "Si 5.810 3.848 8.991", "Si 0.031 11.544 10.352", "Si 7.693 1.919 11.714", "Si 1.919 9.615 13.076", "Si 1.921 11.539 14.439", "Si 3.846 7.687 15.802", "Si 3.846 9.611 17.165", "Si 5.461 5.773 7.707", "Si 5.810 7.699 8.991", "Si 0.031 3.844 10.352", "Si 7.693 5.768 11.714", "Si 1.919 1.916 13.076", "Si 1.921 3.840 14.439", "Si 3.846 11.537 15.802", "Si 3.846 1.912 17.165", "H 0.139 9.620 7.505", "H 2.179 9.625 6.333", "H 0.138 1.923 7.502", "H 2.178 1.923 6.332", "H 0.140 5.771 7.495", "H 2.183 5.771 6.332", "H 6.030 9.625 6.333", "H 3.989 9.624 7.499", "H 3.988 1.925 7.504", "H 6.027 1.922 6.333", "H 6.025 5.771 6.333", "H 3.988 5.775 7.508", "Si 1.920 1.909 18.528", "Si 1.920 3.833 19.891", "Si 3.846 11.528 21.251", "Si 3.846 1.904 22.612", "Si 5.769 9.600 23.980", "Si 5.767 11.524 25.341", "Si 7.695 7.670 26.700", "Si 7.695 9.601 28.051", "Si 1.911 5.736 29.427", "Si 1.892 7.662 30.782", "Si 3.846 3.814 32.153", "Si 1.920 5.759 18.527", "Si 1.920 7.682 19.890", "Si 3.846 3.831 21.251", "Si 3.846 5.754 22.615", "Si 5.767 1.900 23.978", "Si 5.767 3.824 25.340", "Si 7.696 -0.022 26.695", "Si 7.696 1.897 28.063", "Si 1.896 9.600 29.437", "Si 1.901 -0.022 30.804", "Si 3.846 7.662 32.081", "Si 1.920 9.608 18.527", "Si 1.920 11.531 19.890", "Si 3.846 7.680 21.252", "Si 3.846 9.603 22.615", "Si 5.768 5.752 23.981", "Si 5.766 7.676 25.346", "Si 7.696 3.818 26.695", "Si 7.696 5.739 28.056", "Si 1.919 1.893 29.429", "Si 1.920 3.812 30.795", "Si 3.846 11.504 32.130", "Si 5.771 1.909 18.528", "Si 5.772 3.833 19.891", "Si 7.695 11.529 21.255", "Si 7.695 1.903 22.619", "Si 1.922 9.600 23.980", "Si 1.925 11.524 25.341", "Si 3.846 7.677 26.720", "Si 3.846 9.600 28.095", "Si 5.781 5.736 29.427", "Si 5.800 7.662 30.782", "Si 7.696 3.795 32.161", "Si 5.771 5.759 18.527", "Si 5.771 7.682 19.890", "Si 7.695 3.831 21.257", "Si 7.696 5.756 22.620", "Si 1.925 1.900 23.977", "Si 1.924 3.824 25.340", "Si 3.846 11.516 26.712", "Si 3.846 1.894 28.069", "Si 5.795 9.600 29.437", "Si 5.791 -0.023 30.804", "Si 7.696 7.630 32.198", "Si 5.771 9.608 18.527", "Si 5.771 11.532 19.890", "Si 7.695 7.679 21.254", "Si 7.695 9.603 22.618", "Si 1.924 5.752 23.981", "Si 1.926 7.676 25.346", "Si 3.846 3.822 26.708", "Si 3.846 5.745 28.074", "Si 5.773 1.894 29.429", "Si 5.772 3.812 30.795", "Si 7.696 0.020 32.211", "Si 3.846 5.780 33.465", "Si 5.701 2.007 34.922", "Si 5.049 3.869 36.286", "Si 7.696 -0.356 37.314", "Si 3.846 9.554 33.459", "Si 5.727 5.661 34.871", "Si 5.873 7.625 36.174", "Si 3.846 1.865 33.490", "Si 5.753 9.574 34.833", "Si 5.656 -0.035 36.166", "Si 7.696 7.506 37.733", "Si 7.696 5.675 33.565", "Si 1.992 2.007 34.922", "Si 2.643 3.869 36.287", "Si 3.846 0.144 37.733", "Si 7.696 9.602 33.507", "Si 1.966 5.661 34.872", "Si 1.819 7.625 36.174", "Si 7.696 1.945 33.629", "Si 1.939 9.575 34.833", "Si 2.036 -0.034 36.166", "Si 3.846 7.512 37.435", "Sc 5.701 5.675 38.619", "Sc 5.978 2.134 38.424", "Sc 5.811 9.531 38.510", "Si 7.695 9.147 40.421", "Si 7.696 11.500 39.581", "Si 7.696 4.009 39.563", "Si 7.696 1.993 40.794", "Si 7.696 6.123 40.583", "Sc 5.803 0.039 41.689", "Sc 5.752 7.627 41.789", "Sc 5.746 3.862 41.631", "Si 7.696 2.724 43.205", "Si 7.696 5.453 42.916", "Si 7.697 9.664 42.693", "Si 7.696 7.645 43.855", "Si 7.696 0.224 43.754", "Sc 1.991 5.675 38.618", "Sc 1.715 2.133 38.424", "Sc 1.881 9.531 38.510", "Si 3.846 7.989 39.729", "Si 3.846 10.624 40.026", "Si 3.846 3.787 39.428", "Si 3.847 1.717 40.543", "Si 3.846 5.773 40.736", "Sc 1.891 0.040 41.688", "Sc 1.941 7.628 41.789", "Sc 1.946 3.863 41.632", "Si 3.846 2.233 42.889", "Si 3.847 5.335 43.075", "Si 3.847 9.628 42.455", "Si 3.846 7.652 43.849", "Si 3.847 0.028 43.803", "Sc 5.792 5.909 44.952", "Sc 5.744 1.834 44.925", "Sc 5.772 9.649 44.765", "Si 7.696 8.082 46.168", "Si 7.696 11.239 46.100", "Si 7.696 3.857 45.544", "Si 7.696 1.935 46.963", "Si 7.696 5.802 46.980", "Sc 5.771 0.162 48.105", "Sc 5.770 7.556 48.122", "Sc 5.765 3.859 47.869", "Si 7.696 2.302 49.299", "Si 7.696 5.403 49.314", "Si 7.696 9.633 48.671", "Si 7.696 7.708 50.159", "Si 7.696 0.004 50.156", "Sc 5.773 5.956 51.250", "Sc 5.773 1.756 51.247", "Sc 5.771 9.630 51.044", "Si 7.696 8.220 52.547", "Si 7.696 11.031 52.546", "Si 7.696 3.853 51.868", "Si 7.696 1.890 53.252", "Si 7.696 5.809 53.252", "Sc 5.771 0.134 54.376", "Sc 5.771 7.565 54.376", "Sc 5.771 3.849 54.126", "Si 7.696 9.624 54.940", "Sc 1.900 5.909 44.952", "Sc 1.948 1.834 44.925", "Sc 1.922 9.649 44.765", "Si 3.847 8.095 46.177", "Si 3.847 11.183 46.149", "Si 3.846 3.884 45.507", "Si 3.846 1.926 46.965", "Si 3.846 5.796 46.973", "Sc 1.922 0.162 48.105", "Sc 1.924 7.556 48.121", "Sc 1.928 3.859 47.869", "Si 3.846 2.291 49.306", "Si 3.847 5.422 49.307", "Si 3.847 9.634 48.673", "Si 3.847 7.713 50.161", "Si 3.847 0.002 50.157", "Sc 1.920 5.956 51.250", "Sc 1.920 1.756 51.248", "Sc 1.922 9.630 51.044", "Si 3.847 8.221 52.545", "Si 3.847 11.035 52.545", "Si 3.847 3.850 51.861", "Si 3.847 1.890 53.252", "Si 3.847 5.809 53.252", "Sc 1.922 0.134 54.376", "Sc 1.922 7.565 54.376", "Sc 1.922 3.849 54.126", "Si 3.847 9.624 54.940", "F 7.696 2.404 37.249"]}, "notes_on_the_results": {"warnings": ["At the interface r²SCAN puts F 0.12 eV lower in place of Si, so the main values aren't those of its lowest site.", "Inside Sc₃Si₅, r²SCAN puts F 0.38 eV lower in place of Si, so the main value from there isn't counted from its lowest site."]}, "run_times": ["r²SCAN relaxation in our DFT code, 44 runs (236 to 237 atoms): 281 to 1,472 s each on 16 vCPUs (AMD EPYC, Intel Xeon).", "search of the dopant's sites with the learned potential PET-MAD (236 atoms): 1,574 s on 16 vCPUs (AMD EPYC).", "r²SCAN single point in our DFT code, 16 runs (2 to 237 atoms): 3 to 722 s each on 16 vCPUs (AMD EPYC).", "r²SCAN relaxation in our DFT code, 7 runs (237 to 473 atoms): 457 to 1,137 s each on 32 vCPUs (AMD EPYC).", "r²SCAN single point in our DFT code, 15 runs (236 to 473 atoms): 346 to 866 s each on 32 vCPUs (AMD EPYC).", "HSE06 single point in our DFT code, 11 runs (236 to 237 atoms): 105 to 395 s each on 32 vCPUs (AMD EPYC).", "HSE06 single point in our DFT code, 2 runs (2 to 236 atoms): 7 to 242 s each on 16 vCPUs (AMD EPYC).", "r²SCAN band edges of a bulk crystal in our DFT code, 2 runs (2 atoms): 5 s each on 16 vCPUs (AMD EPYC).", "HSE06 band edges of a bulk crystal in our DFT code (2 atoms): 7 s on 16 vCPUs (AMD EPYC)."]}